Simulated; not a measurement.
{"title": "Diffusion of N through MoSi₂, as an interstitial", "series": ["Light impurities in MoSi₂, between the sites", "N in silicides, between the sites"], "method": "Plane-wave PAW DFT in VASP 6.6.1, in a neutral periodic cell of the ideal crystal, of fixed size, with no spin–orbit coupling. The supercells have no spin, though PBEsol tested the guest's main structures for a moment. The learned potentials PET-OMat-S 1.0 and PET-MAD-S 1.6 proposed structures and shaped the optimiser's steps, and give none of the values. r²SCAN relaxed them with quicker settings: a coarse 2×2×2 k-mesh, a smearing of 0.2 eV, a cutoff of 400 eV, and softer PAW datasets, some with fewer semicore shells. Those also gave the guest's force constants, by central differences with the host held still. Its final energies are single points at 500 eV, with the recommended or harder datasets, on a 4×4×4 mesh in the coarse mesh's density (Harris's energy), extrapolated from a smearing of 0.1 eV to none. For those each structure was given any symmetry that it had within 0.1 Å, and stretched to those datasets' lattice, which was relaxed at 800 eV. r²SCAN+rVV10, PBEsol and RPBE gave single points at those structures on the coarse mesh, stretched to each one's own lattice (for r²SCAN+rVV10 only to first order, by the pressure), and take r²SCAN's correction for the mesh and its force constants. Each relaxed its own gases and elements.", "search": "Between them the potentials found 15 forms and tried 140 paths. r²SCAN's runs on those that could matter numbered 84 for single points, 4 for relaxations and 14 for searches for saddles. Each new saddle that converged was followed down to its ends. Twenty random cases were searched again, harder and from another seed but with the same potentials. They gave no path that was over 0.02 eV (1%) lower. The guest may push out a host atom that stays near, but the crystal has no other defect. In a real film, grain boundaries are often much faster than the lattice.", "definitions": "A migration barrier is the highest saddle of the lowest path found on which the guest can travel without end in those directions, over its lowest form. Directions are on the conventional cell's three axes. The diffusivity is a lone interstitial's, from harmonic transition-state theory for each hop found, summed over the crystal's network of them. It counts only the guest's own vibrations, and leaves out the host's, tunnelling, recrossing, expansion, melting and changes of phase. The theory fails where a barrier is under a few kT, and an error of 0.1 eV is 0.75 decades at 400 °C. The activation energy and D₀ are those of the tangent to ln D against 1/kT. The permeability is the interstitials' steady flux times a film's thickness, with 1 bar of each named gas on one side and no guest on the other. It assumes a dilute solution, surfaces in equilibrium with the gases, and that no compound of the guest forms, so under a reactive gas it's only a coefficient, to be scaled down to the guest's real activity. A relaxation volume is the defect's swelling of the crystal at a fixed shape: the rise in the cell's pressure times its volume, over the bulk modulus for an even scaling of the perfect crystal. A free crystal's can differ much where the crystal is anisotropic or its atoms shift under pressure, and a small one even in sign. The strain energy is roughly what the even swelling would release, and hasn't been taken off.", "known_errors": "The main method was set against measurements of B, C, N or O in compounds: 1 of its activation energies was off by 8% (0.17 eV too high). That had too few cases for a verdict. Any other quantity here is unchecked. In tests, a still finer mesh moved barriers by up to 0.04 eV (3%) in eight cases, harder datasets at 600 eV by up to 0.01 eV (1%) in six, and a self-consistent density by as much in five. The fine mesh's own correction can be 0.2 eV (about 10%), so the path that the coarse one chose may not be quite the lowest. The cell's size wasn't tested. Relaxation volumes come from the coarse mesh, and were up to 12% off for five interstitials, and probably about 20% for copper's vacancy, though one doubtful test gave 50%. A hop that seemed to lie well under the highest had only one single point, which can miss its top.", "doubts": ["Some of these results are doubtful; see the notes after them."], "host": {"name": "MoSi₂", "structure": "tetragonal MoSi₂ type", "space_group": "I4/mmm (139)", "r²SCAN lattice constants, Å": [3.204, 3.204, 7.823], "r²SCAN bulk modulus, under a uniform stretch with no relaxation, GPa": 222, "supercell": "192 sites, about 15 Å or more from their images", "formation energy, eV per atom": {"r²SCAN": -0.46, "r²SCAN+rVV10": -0.49, "PBEsol": -0.6, "RPBE": -0.47}, "r²SCAN mean Bader charges, e": {"Mo": 0.13, "Si": -0.07}}, "traps": "In r²SCAN, the Mo vacancy binds this guest by 2.68 eV. In r²SCAN, the Si vacancy binds this guest by 2.22 eV. Such traps lower the effective diffusivity, but not the steady permeation by interstitials.", "values": {"migration barrier within the (0 0 1) plane, eV": {"static": {"r²SCAN": 0.98, "r²SCAN+rVV10": 1.0, "PBEsol": 1.1, "RPBE": 0.99}, "with zero-point energies": {"r²SCAN": 0.96, "r²SCAN+rVV10": 0.98, "PBEsol": 1.08, "RPBE": 0.97}}, "migration barrier in all three dimensions, eV": {"static": {"r²SCAN": 1.21, "r²SCAN+rVV10": 1.21, "PBEsol": 1.37, "RPBE": 1.29}, "with zero-point energies": {"r²SCAN": 1.15, "r²SCAN+rVV10": 1.15, "PBEsol": 1.31, "RPBE": 1.23}}, "agreement": "r²SCAN, r²SCAN+rVV10, PBEsol and RPBE put the lowest static barrier from 0.98 to 1.10 eV, a spread of 12% of r²SCAN's value.", "diffusivity in the fastest direction": {"direction, in r²SCAN at 400 °C": "within the (0 0 1) plane", "log₁₀ D, with D in m²/s": {"100 °C": {"r²SCAN": -19.4, "r²SCAN+rVV10": -19.8, "PBEsol": -21.1, "RPBE": -19.6}, "400 °C": {"r²SCAN": -13.5, "r²SCAN+rVV10": -13.7, "PBEsol": -14.4, "RPBE": -13.6}, "800 °C": {"r²SCAN": -10.9, "r²SCAN+rVV10": -11.0, "PBEsol": -11.4, "RPBE": -10.9}}, "activation energy at 400 °C, eV": {"r²SCAN": 0.97, "r²SCAN+rVV10": 1.0, "PBEsol": 1.1, "RPBE": 0.99}, "log₁₀ D₀ at 400 °C, with D₀ in m²/s": {"r²SCAN": -6.3, "r²SCAN+rVV10": -6.3, "PBEsol": -6.2, "RPBE": -6.2}}, "diffusivity in the slowest direction": {"direction, in r²SCAN at 400 °C": "along [0 0 1]", "log₁₀ D, with D in m²/s": {"100 °C": {"r²SCAN": -21.2, "r²SCAN+rVV10": -21.2, "PBEsol": -23.3, "RPBE": -22.2}, "400 °C": {"r²SCAN": -14.2, "r²SCAN+rVV10": -14.2, "PBEsol": -15.3, "RPBE": -14.7}, "800 °C": {"r²SCAN": -11.1, "r²SCAN+rVV10": -11.1, "PBEsol": -11.8, "RPBE": -11.3}}, "activation energy at 400 °C, eV": {"r²SCAN": 1.13, "r²SCAN+rVV10": 1.12, "PBEsol": 1.3, "RPBE": 1.23}, "log₁₀ D₀ at 400 °C, with D₀ in m²/s": {"r²SCAN": -5.7, "r²SCAN+rVV10": -5.8, "PBEsol": -5.6, "RPBE": -5.5}}, "log₁₀ of the permeability in the fastest direction, in atoms m⁻¹ s⁻¹": {"under N₂": {"100 °C": {"r²SCAN": -36.9, "r²SCAN+rVV10": -35.8, "PBEsol": -32.1, "RPBE": -38.0}, "400 °C": {"r²SCAN": -12.4, "r²SCAN+rVV10": -11.8, "PBEsol": -9.7, "RPBE": -13.0}, "800 °C": {"r²SCAN": -1.0, "r²SCAN+rVV10": -0.6, "PBEsol": 0.7, "RPBE": -1.3}}, "under NH₃ and H₂": {"100 °C": {"r²SCAN": -40.1, "r²SCAN+rVV10": -39.1, "PBEsol": -38.6, "RPBE": -39.1}, "400 °C": {"r²SCAN": -11.6, "r²SCAN+rVV10": -11.0, "PBEsol": -10.8, "RPBE": -11.0}, "800 °C": {"r²SCAN": 1.8, "r²SCAN+rVV10": 2.1, "PBEsol": 2.3, "RPBE": 2.2}}}}, "the lowest form, in r²SCAN": {"form": "The guest lies 1.65 Å from the nearest site, which is one of Si.", "guest's nearest atoms' distances, Å": {"Si": [1.75, 1.75], "Mo": [2.05, 2.05]}, "guest's Bader charge, e": -2.09, "guest's Bader volume, Å³": 10.0, "quanta of the guest's vibrations, meV": [60, 75, 96], "relaxation volume, Å³": 10.1, "strain energy of the fixed cell, eV": 0.03, "atoms around the guest (x y z from it, Å)": "Si 0.00 1.69 -0.47; Si 0.00 -1.69 -0.47; Mo -1.78 0.00 1.01; Mo 1.78 0.00 1.01; Si 1.72 0.00 -1.80; Si -1.72 0.00 -1.80; Si 0.00 -1.58 2.25; Si 0.00 1.58 2.25; Mo 0.00 -1.60 -3.00; Mo 0.00 1.60 -3.00"}, "the highest saddle for travel within the (0 0 1) plane, in r²SCAN": {"on a hop in which": "the guest moves 0.95 Å", "form": "The guest lies 1.17 Å from the nearest site, which is one of Si.", "guest's nearest atoms' distances, Å": {"Si": [1.63, 1.8], "Mo": [1.93]}, "guest's Bader charge, e": -2.08, "guest's Bader volume, Å³": 10.5, "quanta of the guest's vibrations across the path, meV": [70, 123], "relaxation volume, Å³": 12.6, "strain energy of the fixed cell, eV": 0.04, "atoms around the guest (x y z from it, Å)": "Si -0.38 0.38 -1.54; Si 1.26 -1.26 0.20; Mo -0.41 0.41 1.84; Si 1.29 1.94 0.27; Si -1.94 -1.29 0.27; Si -1.99 1.99 0.32; Si 2.84 0.33 -1.08; Si -0.33 -2.84 -1.08; Mo 1.31 -1.31 -2.46; Mo 2.86 0.36 1.57; Mo -0.36 -2.86 1.57; Si 1.24 -1.24 2.86; Mo 1.28 1.97 -2.41; Mo -1.97 -1.28 -2.41"}, "the highest saddle for travel in all three dimensions, in r²SCAN": {"on a hop in which": "the guest moves 0.83 Å", "form": "The guest lies 1.4 Å from the nearest site, which is one of Si.", "guest's nearest atoms' distances, Å": {"Si": [1.71, 1.71]}, "guest's Bader charge, e": -2.17, "guest's Bader volume, Å³": 10.6, "quanta of the guest's vibrations across the path, meV": [45, 69], "relaxation volume, Å³": 9.0, "strain energy of the fixed cell, eV": 0.02, "atoms around the guest (x y z from it, Å)": "Si -1.46 0.49 -0.74; Si 0.49 -1.46 0.74; Si 2.10 0.55 -0.66; Si 0.55 2.10 0.66; Mo -1.15 0.43 1.96; Mo 0.43 -1.15 -1.96; Mo 0.51 2.12 -2.01; Mo 2.12 0.51 2.01; Si -1.17 -2.79 -0.69; Si -2.79 -1.17 0.69; Si -1.12 0.49 -3.25; Si 0.49 -1.12 3.25"}, "path": {"about": "These hops can be repeated without end, with any steps between forms that differ by under 0.35 Å, which are taken to have no barrier and aren't listed. Energies here are r²SCAN's with the quicker settings, which can be 0.1 eV or more off, over form A, which is the lowest. A form with no energy wasn't fully relaxed in DFT, and its shape may be a learned potential's.", "forms": {"A": {"energy, eV": 0.0, "form": "The guest lies 1.65 Å from the nearest site, which is one of Si.", "guest's nearest atoms' distances, Å": {"Si": [1.75, 1.75], "Mo": [2.05, 2.05]}}, "B": {"energy, eV": 0.6, "form": "The guest lies 1.25 Å from the nearest site, which is one of Si.", "guest's nearest atoms' distances, Å": {"Si": [1.65, 1.83, 1.83], "Mo": [1.99]}}}, "hops": [{"from": "A", "to": "B", "in which": "the guest moves 1.15 Å", "top, eV": 0.66}, {"from": "B", "to": "B", "in which": "the guest moves 0.95 Å", "top, eV": 0.97}, {"from": "B", "to": "A", "in which": "the guest moves 1.15 Å", "top, eV": 0.66}]}, "notes_on_the_results": {"doubts": ["Vacancies' energies converge slowly with the cell's size in MoSi₂ and WSi₂. "]}, "run_times": ["a perfect crystal, relaxed in r²SCAN in VASP, 4 runs (1 to 3 atoms): 74 to 603 s each on 32 vCPUs (AMD EPYC, Intel Xeon).", "a perfect crystal, relaxed in PBEsol in VASP, 3 runs (1 to 3 atoms): 35 to 330 s each on 32 vCPUs (AMD EPYC).", "a perfect crystal, relaxed in RPBE in VASP, 3 runs (1 to 3 atoms): 33 to 336 s each on 32 vCPUs (AMD EPYC, Intel Xeon).", "a perfect crystal, relaxed in r²SCAN+rVV10 in VASP, 3 runs (1 to 3 atoms): 50 to 656 s each on 32 vCPUs (AMD EPYC).", "a reference gas, relaxed in r²SCAN in VASP, with its vibrations, 3 runs (2 to 4 atoms): 197 to 542 s each on 16 vCPUs (AMD EPYC).", "a reference gas, relaxed in PBEsol in VASP, with its vibrations, 3 runs (2 to 4 atoms): 131 to 211 s each on 16 vCPUs (AMD EPYC).", "a reference gas, relaxed in RPBE in VASP, with its vibrations, 3 runs (2 to 4 atoms): 90 to 210 s each on 16 vCPUs (AMD EPYC).", "a reference gas, relaxed in r²SCAN+rVV10 in VASP, with its vibrations, 3 runs (2 to 4 atoms): 550 to 1,448 s each on 16 vCPUs (AMD EPYC).", "single points in r²SCAN and r²SCAN+rVV10 in VASP, with Bader charges by critic2, and r²SCAN's levels on the fine mesh, 7 runs (192 to 193 atoms): 5,905 to 11,691 s each on 32 vCPUs (Intel Xeon).", "a PBEsol single point in VASP, on the coarse mesh, 7 runs (192 to 193 atoms): 1,673 to 3,281 s each on 16 vCPUs (AMD EPYC, Intel Xeon).", "a RPBE single point in VASP, on the coarse mesh, 7 runs (192 to 193 atoms): 1,788 to 3,554 s each on 16 vCPUs (AMD EPYC, Intel Xeon).", "a search for forms and paths with the learned potential PET-OMat-S 1.0, which only proposes structures (193 atoms): 1,694 s on 8 vCPUs (AMD EPYC).", "a search for forms and paths with the learned potential PET-MAD-S 1.6, which only proposes structures (193 atoms): 3,863 s on 8 vCPUs (AMD EPYC).", "the choice of the next runs, with any further paths from the learned potential PET-OMat-S 1.0, 18 runs: 2 to 744 s each on 4 vCPUs (AMD EPYC, Intel Xeon).", "a r²SCAN single point in VASP, to screen a proposed structure, 84 runs (193 atoms): 1,100 to 4,820 s each on 16 vCPUs (AMD EPYC, Intel Xeon).", "a r²SCAN relaxation in VASP, with the guest's force constants, 4 runs (193 atoms): 5,228 to 10,134 s each on 32 vCPUs (AMD EPYC).", "a r²SCAN search for a saddle in VASP, with the guest's force constants and a descent to its ends, 11 runs (193 atoms): 2,445 to 29,801 s each on 32 vCPUs (AMD EPYC, Intel Xeon).", "a r²SCAN search for a saddle in VASP, from an elastic band, with the guest's force constants and a descent to its ends, 3 runs (193 atoms): 17,101 to 42,725 s each on 32 vCPUs (AMD EPYC, Intel Xeon).", "PBEsol single points in VASP, with and without spin, 2 runs (193 atoms): 3,446 to 5,064 s each on 16 vCPUs (AMD EPYC, Intel Xeon)."]}